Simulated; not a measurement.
{"formula": "BaLaFe2O6", "space_group": "P4/mmm", "property": "electric field gradients and quadrupole couplings", "method": {"name": "r²SCAN+U (U = 2.5 eV on Fe)", "program": "dft", "known_error": "In our tests on 74 crystals, none a known magnet or with a U, 83 quadrupole couplings lay typically 10% from the measured ones, but small ones can be far off, and in four salts with nearly degenerate d orbitals Fe's Mössbauer splittings were mostly 1.6 to 3 times too large."}, "notes": ["The gradients are for atoms at rest. Vzz is the tensor's principal value of largest size. A coupling is the size of eQVzz/h, for the isotope's tabulated quadrupole moment Q (Stone, IAEA, INDC(NDS)-0833, 2021). A site's number counts its element's sites in the structure's order.", "The gradients are those of the magnetic state, whose order, uneven filling of the orbitals or slight distortion can give a site a gradient or an asymmetry that the structure's symmetry forbids. Where it makes a site's atoms differ, the largest is given. An NQR line leaves out the hyperfine field of that order, which would split it.", "The remaining notes are on the crystal's structure and ground state.", "r²SCAN+U can choose the wrong magnetic order, or give one to a crystal that really has none."], "caution": "Some of these results are doubtful; see the notes after them.", "values": {"sites": {"Ba": {"Vzz_1e21_V_per_m2": 2.82, "asymmetry": 0.0, "isotope": "137Ba", "quadrupole_coupling_size_MHz": 16.1, "highest_NQR_line_MHz": 8.03}, "La": {"Vzz_1e21_V_per_m2": -1.14, "asymmetry": 0.0, "Vzz_axis": "along c", "isotope": "139La", "quadrupole_coupling_size_MHz": 5.69, "highest_NQR_line_MHz": 1.22}, "Fe": {"Vzz_1e21_V_per_m2": null}, "O1": {"Vzz_1e21_V_per_m2": 7.47, "asymmetry": 0.0, "isotope": "17O", "quadrupole_coupling_size_MHz": 4.62, "highest_NQR_line_MHz": 1.39}, "O2": {"Vzz_1e21_V_per_m2": 10.3, "asymmetry": 0.0, "isotope": "17O", "quadrupole_coupling_size_MHz": 6.36, "highest_NQR_line_MHz": 1.91}, "O3": {"Vzz_1e21_V_per_m2": 7.82, "asymmetry": 0.06, "isotope": "17O", "quadrupole_coupling_size_MHz": 4.84, "highest_NQR_line_MHz": 1.45}}}, "structure": {"cell": {"a": 3.944, "c": 7.843}, "sites": [["Ba", "1a", 0, 0, 0], ["La", "1b", 0, 0, 0.5], ["Fe", "2h", 0.5, 0.5, 0.2504], ["O", "1c", 0.5, 0.5, 0], ["O", "1d", 0.5, 0.5, 0.5], ["O", "4i", 0, 0.5, 0.2696]], "relaxed_in": "r²SCAN+U (U = 2.5 eV on Fe)", "starting_structure": "a guess, made by putting other elements into another crystal's structure, and relaxing or resizing it with learned potentials"}, "ground_state": {"method": "r²SCAN+U", "program": "dft", "energy_above_hull_meV_per_atom": 5, "magnetic_order": "antiferromagnetic"}, "notes_on_the_results": {"notes": ["In 10²¹ V/m², Vzz comes out as −0.88 (asymmetry 0.00) at Fe. That isn't given as a value, since it changes much with the k-points.", "At Ba, O1, O2 and O3, a coarser mesh of k-points may change the gradient by up to a quarter, or by 0.04 × 10²¹ V/m² where it is small.", "The remaining notes are on the crystal's structure and ground state.", "The Fe ions lie on a symmetry axis and, by a rough count from the net moment, may have their d level partly filled, and no run started from a Jahn–Teller distortion that alternates from ion to ion. So r²SCAN+U could have missed a gap that needs such a distortion, or an order of the orbitals or charges.", "The electrons with a U may settle in several states, and this is the lowest that a search found in this cell.", "The crystal comes out as a metal with its U, which suits insulators: a U favours moments, and an order of charges or orbitals that would open a gap can be missed."]}, "run_times": {"this_property": ["r²SCAN+U single point with electric field gradients, 2 runs (20 atoms, spin-polarised): 20 s (392 k-points) and 32 s (768 k-points) on 16 vCPUs (AMD EPYC)."]}}